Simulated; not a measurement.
{"formula": "Cu5GaSi", "space_group": "Cmcm", "property": "optical response and colour of a metal", "method": {"name": "r²SCAN", "program": "dft", "known_error": "In our tests on 21 metals, its reflectance near 633 nm missed the measured one by 4 percentage points in the median, but by 19 to 28 in copper, TiN and AuAl₂, and in an earlier test by 38 in VN."}, "notes": ["The spectrum is that of independent particles, without local fields or spin–orbit coupling. The free electrons' damping isn't calculated, but taken as 0.1 eV. The transitions between bands are smeared by 0.1 eV, and their lifetimes, which would smooth peaks and dips, are left out.", "A reflectance is a flat surface's at normal incidence, and the colour is that of its mirror reflection in daylight. They and ε are means over polarisations. The film is free-standing and has that mean ε, and the sunlight is AM1.5G. The sphere is far smaller than the wavelength, and a value for a range is a mean over photon energy.", "r²SCAN puts the filled d bands of Cu too high, so any transitions from them begin too low, in a true metal by some tenths of an eV.", "The lowest plasmon is taken as the first energy at which ε₁ rises through zero with an ε₂ under 2, or under 5 if that zero is sharp. The strongest peak of energy loss can lie far higher. Over 8 eV ε₁ often grazes zero, so the plasmon can be many eV wide, and another zero could have counted. Its energy hasn't been tested against measurement."], "values": {"unscreened_plasma_energy_of_free_electrons_eV": 5.76, "least_unscreened_plasma_energy_over_polarisations_eV": 5.31, "polarisation_of_plasmon_and_onset": "along a", "lowest_plasmon_eV": 15.55, "interband_onset_eV": null, "reflectance_percent": {"450 nm": 60, "550 nm": 60, "633 nm": 67, "650 nm": 68}, "permittivity_at_633_nm": {"ε1": -11, "ε2": 20}, "interband_ε2": {"0.5 eV": 59, "0.75 eV": 53, "1 eV": 37, "1.25 eV": 35, "1.5 eV": 33, "2 eV": 19, "3 eV": 13, "5 eV": 6.4}, "plasmonic_quality_−ε1/ε2_at_633_nm": 0.57, "colour_CIELAB": {"L*": 83, "a*": 3, "b*": 2, "C*": 3}, "sunlight_absorbed_by_an_opaque_piece_percent": 32, "daylight_through_a_10_nm_film_percent": 23, "width_of_hyperbolic_range_eV": 0.0, "absorption_of_a_small_sphere_in_water_um2_per_um3": {"400 to 700 nm": 15, "700 to 1350 nm": 3.8}, "mean_interband_ε2_from_800_to_2500_nm": 43}, "structure": {"cell": {"a": 6.681, "b": 5.331, "c": 9.832}, "sites": [["Cu", "4c", 0, 0.0691, 0.25], ["Cu", "16h", 0.2072, 0.3493, 0.1098], ["Ga", "4c", 0, 0.6293, 0.25], ["Si", "4a", 0, 0, 0]], "relaxed_in": "r²SCAN", "starting_structure": "a calculated one from the Alexandria database"}, "ground_state": {"method": "r²SCAN", "program": "dft", "energy_above_hull_meV_per_atom": 74, "magnetic_order": "none"}, "notes_on_the_results": {"notes": ["The free electrons' plasma energy is 5.76 eV (6.0 along a, 5.9 along b and 5.3 along c). The plasmon is given for light polarised along a, where the crystal conducts best. With the transitions between bands, the lowest plasmon lies at 15.55 eV, where that polarisation's ε₁ rises through zero and ε₂, with the free electrons' part, is 1.1.", "For light polarised along a, the ε₂ of the transitions between bands is already over 1 at 0.3 eV, the lowest energy that is looked at, so no onset is given. A clear window, in which it stays under 1 just above the plasmon, is looked for only where the plasmon lies under 5 eV.", "At 633 nm, depending on the polarisation, it reflects 64% along a, 68% along b and 67% along c, a contrast of 4 points.", "The absorption of a small sphere of it in water has no strong, clear peak between 0.5 and 5 eV, but rises to 78 μm² per μm³ by 5 eV. The sphere's plasmon needs ε₁ near −3.5 and a small ε₂."]}, "run_times": {"this_property": ["r²SCAN single point with independent-particle optics (14 atoms, 400 k-points, 100-point k-mesh for the optics, 170 bands, k·p interpolation between the k-points): 3.2 min on 4 vCPUs (Intel Xeon)."]}}